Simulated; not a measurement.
{"formula": "K5BaH7", "space_group": "Cmcm", "property": "band gap", "method": {"name": "HSE06, without phonons or spin–orbit coupling, but for the values that name the coupling", "program": "dft", "known_error": "In our tests on 150 semiconductors to which it gave 1 to 4 eV, HSE06 missed the measured gap by 0.3 eV on average, and was up to about 1 eV too narrow in ionic ones."}, "notes": ["Coordinates of k are in the reciprocal axes of the conventional cell."], "structure": {"cell": {"a": 3.931, "b": 13.173, "c": 22.307}, "sites": [["K", "4a", 0, 0, 0], ["K", "8f", 0, 0.2755, 0.0764], ["K", "8f", 0, 0.455, 0.654], ["Ba", "4c", 0, 0.8021, 0.25], ["H", "4c", 0, 0.433, 0.25], ["H", "8f", 0, 0.0962, 0.6221], ["H", "8f", 0, 0.1979, 0.1851], ["H", "8f", 0, 0.3666, 0.5376]], "relaxed_in": "r²SCAN", "starting_structure": "a calculated one from the Alexandria database"}, "values": {"band_gap_eV": 3.91, "gap_type": "indirect", "valence_top_at": "zone-boundary point k = (0, 1, 0)", "conduction_bottom_at": "Γ", "least_direct_gap_eV": 3.94, "least_direct_gap_at": "Γ", "band_gap_with_spin_orbit_eV": 3.91}, "ground_state": {"method": "r²SCAN", "program": "dft", "energy_above_hull_meV_per_atom": 34, "band_gap_eV": 3.26, "magnetic_order": "none"}, "notes_on_the_results": {"notes": ["Spin–orbit coupling doesn't change the gap in r²SCAN on this structure, and so is taken not to change HSE06's."]}, "run_times": {"this_property": ["HSE06 single point with band energies (26 atoms, 15 k-points, bands at 5 k-points): 23 s on 16 vCPUs (Intel Xeon).", "r²SCAN+SOC single point with band energies (26 atoms, 20 k-points, with a search for the band edges over many further k-points): 35 s on 16 vCPUs (AMD EPYC).", "Together these used 15 vCPU-minutes.", "Of these, the runs added for a study of the band edges with spin–orbit coupling (methods run: r²SCAN+SOC) used 9.3 vCPU-minutes.", "A calculation may also rest on runs that weren't added for it."]}}